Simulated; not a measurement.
{"formula": "Zn2InF8", "space_group": "P-1", "property": "refractive index and optical absorption", "method": {"name": "r²SCAN+rVV10 by independent particles, moved to HSE06's gap, without excitons, local fields, phonons or spin–orbit coupling", "program": "dft", "known_error": "We have no test on magnets, and in our tests on 54 other crystals with direct gaps over 1.2 eV, it missed the refractive index measured below the gap by 3% on average."}, "notes": ["Spin–orbit coupling, which is left out, may change the gap and this spectrum.", "The onsets share the error of HSE06's gap. We have no test on such magnets, and in our tests on 44 magnetic insulators of 3d metals HSE06 missed the measured gap by 0.7 eV on average.", "Coordinates of k are in the reciprocal axes of the conventional cell.", "The remaining notes are on the crystal's structure and ground state.", "By the formula's charges, its anions' p bands have holes, which r²SCAN+rVV10 tends to spread too far. A real crystal would probably trap those, on single anions or between two, and so have a wider gap.", "r²SCAN+rVV10 can choose the wrong magnetic order, or give one to a crystal that really has none."], "caution": "Some of these results are doubtful; see the notes after them.", "structure": {"cell": {"a": 3.216, "b": 4.769, "c": 9.613, "alpha": 97.69, "beta": 92.36, "gamma": 107.57}, "sites": [["Zn", "2i", 0.3043, 0.5431, 0.3584], ["In", "1a", 0, 0, 0], ["F", "2i", 0.1245, 0.2577, 0.1956], ["F", "2i", 0.0868, 0.2502, 0.6846], ["F", "2i", 0.3769, 0.7057, 0.5574], ["F", "2i", 0.3974, 0.757, 0.0605]], "relaxed_in": "r²SCAN+rVV10", "starting_structure": "a calculated one from the Alexandria database"}, "values": {"refractive_index_at_long_wavelengths": 2.65, "electronic_permittivity": 7.02, "refractive_index_at_589_nm": 1.73, "refractive_index_at_589_nm_by_polarisation": {"at 22° from a": 1.52, "at 43° from b": 1.5, "at 29° from c": 2.25}, "birefringence_at_long_wavelengths": 1.953, "birefringence_at_589_nm": 0.756, "abbe_number": null, "onset_of_direct_absorption_at_1_per_μm_eV": 0.73, "onset_above_band_gap_eV": 0.01, "onset_of_direct_absorption_at_10_per_μm_eV": 0.76, "direct_absorption_at_589_nm_per_μm": 17, "efficiency_of_an_ideal_solar_cell_0.5_μm_thick_by_direct_absorption_percent": 23.8}, "ground_state": {"method": "r²SCAN+rVV10", "program": "dft", "energy_above_hull_meV_per_atom": 111, "magnetic_order": "ferromagnetic", "kind_of_order_is_decided_in_this_method": false}, "notes_on_the_results": {"notes": ["Every transition is moved up by 0.54 eV, which makes the least direct gap 0.73 eV, as in HSE06. That is also its band gap, to within 0.02 eV.", "The transition across r²SCAN+rVV10's least direct gap, at a point near k = (0.1, −0.21, 0.47), is weak: its Kane energy 2|p|²/m is 0.04 eV, as a mean over polarisations. No transition at that point up to 3.0 eV higher has a mean Kane energy of 1 eV. But absorption is strong just above that gap, so the transition across the least direct gap doesn't describe the edge.", "The polarisations' onsets lie close together: their spread, from where one reaches 1 per μm to where all do, is 0.05 eV.", "Up to 8 eV, the mean ε₂, smoothed by 0.1 eV, has peaks of 15 at 0.8 eV, 3.0 at 1.7 eV and 3.0 at 2.4 eV.", "Light of 589 nm lies above the direct gap, so the index there is the real part of a complex one, which we haven't tested and which can change fast with the wavelength. The mean index doesn't rise from 656 nm to 486, where it is 1.67 and 1.20, so it has no Abbe number.", "Sunlight (AM1.5G) offers 59.3 mA/cm² above the band gap of 0.72 eV, of which a film 500 nm thick on a mirror, with no reflection at its front, absorbs 57.8. With only the radiative loss of a perfect absorber with that gap, a film's efficiency would be 23.8%. That is as uncertain as the absorption near the edge.", "The shift exceeds the gap that it corrects, so the strength of the absorption near the edge is uncertain. Where that absorption is strong, the index is uncertain too, even at long wavelengths. In a magnet one shift for all transitions is crude, and those within an ion's own shell, which colour many such crystals, are missing. Local fields would lower the index and the absorption most for light polarised perpendicular to its layers. In our tests on four layered semiconductors, that index less the one within the layers was 0.2 to 0.6 too high, so a large birefringence may be half the real one, and a small one many times too small or of the wrong sign.", "The remaining notes are on the crystal's structure and ground state.", "The crystal's relaxation moved far from the starting structure.", "The magnetic order is undecided, since the lowest states are too close to rank with confidence.", "The gap depends on the order: in r²SCAN+rVV10 and on the same k-points, another state, with opposed spins and no net moment, has a gap that is 0.07 eV wider."]}, "run_times": {"this_property": ["HSE06 single point with band energies, 2 runs (11 atoms, 60 k-points, spin-polarised): 27 s (bands at 14 k-points) and 45 s (bands at 12 k-points) on 16 vCPUs (AMD EPYC).", "r²SCAN+rVV10 single point with independent-particle optics (11 atoms, 280 k-points, 79 bands, k·p interpolation between the k-points, spin-polarised): 40 s on 16 vCPUs (AMD EPYC).", "r²SCAN+rVV10 single point with independent-particle optics (11 atoms, 280 k-points, 1 k-point for the optics, 14 empty bands, spin-polarised): 49 s on 16 vCPUs (AMD EPYC).", "Together these used 43 vCPU-minutes."]}}